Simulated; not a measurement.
{"series": "surface segregation, as the strain changes (dopant: Bi; crystal: Si; face: (001)-2×1; cover: H)", "what_changes": "the strain", "about": "These values are gathered from the members' own records, and the series may have further members that aren't given here. A pair of members is compared in the methods that have both. The methods disagree on it if two put it in opposite orders, each by more than any stated margin, and it's otherwise too close to tell if one is within that margin. Signs are counted likewise. A percentage is null where the mean size is within the margin. Agreement between methods doesn't show that they're right.", "quantities": [{"quantity": "the segregation energy from a deep layer to the lowest site in the outermost layer of the atoms that it replaces, with any cover left in place, in eV", "methods_and_checks": ["Plane-wave PAW DFT on slabs in the DFT code, with no zero-point terms. The structures were relaxed with r²SCAN+rVV10, and any other method is a single point on those. This sort of step missed our check against measurements. Against 6 measured segregation enthalpies on Si(001) and Ge(001), r²SCAN+rVV10 was off by 0.29 eV on average (53% of their mean size), and too low in 4. On the same structures the error was 0.30 eV (53%) in HSE06-D3(BJ), 0.26 eV (47%) in rev-vdW-DF2, 0.28 eV (51%) in RPBE. Of 9 differences over 0.3 eV between those cases, r²SCAN+rVV10 had the right sign in 8, and was off by 0.39 eV (72%) on average. The references are all one laboratory's, from growth that may not have reached equilibrium, and no compound was checked. RPBE has no dispersion term, so can put a state that dispersion binds, as it does a large adsorbed molecule, far too high. The methods' agreement is therefore also counted without it. "], "members": [{"member": "strained by −1.5% in its plane", "note": "Its own record lists a doubt. The program warned of one of its states in HSE06-D3(BJ).", "r²SCAN+rVV10": -0.29, "HSE06-D3(BJ)": -0.25, "rev-vdW-DF2": -0.29, "RPBE": -0.24}, {"member": "strained by +1.5% in its plane", "note": "The program warned of one of its states in HSE06-D3(BJ).", "r²SCAN+rVV10": 0.26, "HSE06-D3(BJ)": 0.41, "rev-vdW-DF2": 0.14, "RPBE": 0.08}, {"member": "strained by +3.0% in its plane", "note": "The program warned of one of its states in HSE06-D3(BJ).", "r²SCAN+rVV10": 0.3, "HSE06-D3(BJ)": 0.4, "rev-vdW-DF2": 0.23, "RPBE": 0.23}], "agreement": {"margin": 0.03, "all methods but RPBE": {"on_each_member's_sign": {"agree": 3, "disagree": 0}, "on_each_pair's_order": {"agree": 2, "disagree": 0, "too_close_to_tell": 1}}, "all methods": {"on_each_member's_sign": {"agree": 3, "disagree": 0}, "on_each_pair's_order": {"agree": 2, "disagree": 0, "too_close_to_tell": 1}}, "HSE06-D3(BJ) against r²SCAN+rVV10": {"on_each_member's_sign": {"agree": 3, "disagree": 0}, "on_each_pair's_order": {"agree": 2, "disagree": 0, "too_close_to_tell": 1}, "mean_difference": 0.0967, "mean_absolute_difference_as_percent_of_the_mean_size": 34.1, "mean_absolute_difference_in_changes_between_members_as_percent_of_their_mean_size": 18.6}, "rev-vdW-DF2 against r²SCAN+rVV10": {"on_each_member's_sign": {"agree": 3, "disagree": 0}, "on_each_pair's_order": {"agree": 3, "disagree": 0}, "mean_difference": -0.0633, "mean_absolute_difference_as_percent_of_the_mean_size": 22.4, "mean_absolute_difference_in_changes_between_members_as_percent_of_their_mean_size": 20.3}, "RPBE against r²SCAN+rVV10": {"on_each_member's_sign": {"agree": 3, "disagree": 0}, "on_each_pair's_order": {"agree": 3, "disagree": 0}, "mean_difference": -0.0667, "mean_absolute_difference_as_percent_of_the_mean_size": 35.3, "mean_absolute_difference_in_changes_between_members_as_percent_of_their_mean_size": 39.0}}}, {"quantity": "the segregation energy from a deep layer to the lowest site in the second outermost layer of the atoms that it replaces, with any cover left in place, in eV", "methods_and_checks": ["Plane-wave PAW DFT on slabs in the DFT code, with no zero-point terms. The structures were relaxed with r²SCAN+rVV10, and any other method is a single point on those. This sort of step missed our check against measurements. Against 6 measured segregation enthalpies on Si(001) and Ge(001), r²SCAN+rVV10 was off by 0.29 eV on average (53% of their mean size), and too low in 4. On the same structures the error was 0.30 eV (53%) in HSE06-D3(BJ), 0.26 eV (47%) in rev-vdW-DF2, 0.28 eV (51%) in RPBE. Of 9 differences over 0.3 eV between those cases, r²SCAN+rVV10 had the right sign in 8, and was off by 0.39 eV (72%) on average. The references are all one laboratory's, from growth that may not have reached equilibrium, and no compound was checked. RPBE has no dispersion term, so can put a state that dispersion binds, as it does a large adsorbed molecule, far too high. The methods' agreement is therefore also counted without it. "], "members": [{"member": "strained by −1.5% in its plane", "note": "Its own record lists a doubt. The program warned of one of its states in HSE06-D3(BJ).", "r²SCAN+rVV10": -0.23, "HSE06-D3(BJ)": -0.15, "rev-vdW-DF2": -0.23, "RPBE": -0.22}, {"member": "strained by +1.5% in its plane", "note": "The program warned of one of its states in HSE06-D3(BJ).", "r²SCAN+rVV10": -0.29, "HSE06-D3(BJ)": -0.17, "rev-vdW-DF2": -0.32, "RPBE": -0.37}, {"member": "strained by +3.0% in its plane", "note": "The program warned of one of its states in HSE06-D3(BJ).", "r²SCAN+rVV10": -0.24, "HSE06-D3(BJ)": -0.13, "rev-vdW-DF2": -0.28, "RPBE": -0.33}], "agreement": {"margin": 0.03, "all methods but RPBE": {"on_each_member's_sign": {"agree": 3, "disagree": 0}, "on_each_pair's_order": {"agree": 1, "disagree": 0, "too_close_to_tell": 2}}, "all methods": {"on_each_member's_sign": {"agree": 3, "disagree": 0}, "on_each_pair's_order": {"agree": 1, "disagree": 0, "too_close_to_tell": 2}}, "HSE06-D3(BJ) against r²SCAN+rVV10": {"on_each_member's_sign": {"agree": 3, "disagree": 0}, "on_each_pair's_order": {"agree": 1, "disagree": 0, "too_close_to_tell": 2}, "mean_difference": 0.103, "mean_absolute_difference_as_percent_of_the_mean_size": 40.8, "mean_absolute_difference_in_changes_between_members_as_percent_of_their_mean_size": 66.7}, "rev-vdW-DF2 against r²SCAN+rVV10": {"on_each_member's_sign": {"agree": 3, "disagree": 0}, "on_each_pair's_order": {"agree": 2, "disagree": 0, "too_close_to_tell": 1}, "mean_difference": -0.0233, "mean_absolute_difference_as_percent_of_the_mean_size": 9.2, "mean_absolute_difference_in_changes_between_members_as_percent_of_their_mean_size": 66.7}, "RPBE against r²SCAN+rVV10": {"on_each_member's_sign": {"agree": 3, "disagree": 0}, "on_each_pair's_order": {"agree": 2, "disagree": 0, "too_close_to_tell": 1}, "mean_difference": -0.0533, "mean_absolute_difference_as_percent_of_the_mean_size": 23.7, "mean_absolute_difference_in_changes_between_members_as_percent_of_their_mean_size": 166.7}}}, {"quantity": "the segregation energy from a deep layer to a bare top site, whose covering atom goes to the gas as half a molecule, in eV", "methods_and_checks": ["Plane-wave PAW DFT on slabs in the DFT code, with no zero-point terms. The structures were relaxed with r²SCAN+rVV10, and any other method is a single point on those. This sort of step missed our check against measurements. Against 6 measured segregation enthalpies on Si(001) and Ge(001), r²SCAN+rVV10 was off by 0.29 eV on average (53% of their mean size), and too low in 4. On the same structures the error was 0.30 eV (53%) in HSE06-D3(BJ), 0.26 eV (47%) in rev-vdW-DF2, 0.28 eV (51%) in RPBE. Of 9 differences over 0.3 eV between those cases, r²SCAN+rVV10 had the right sign in 8, and was off by 0.39 eV (72%) on average. The references are all one laboratory's, from growth that may not have reached equilibrium, and no compound was checked. RPBE has no dispersion term, so can put a state that dispersion binds, as it does a large adsorbed molecule, far too high. The methods' agreement is therefore also counted without it. "], "members": [{"member": "strained by −1.5% in its plane", "note": "Its own record lists a doubt. The program warned of one of its states in HSE06-D3(BJ).", "r²SCAN+rVV10": -1.8, "HSE06-D3(BJ)": -1.76, "rev-vdW-DF2": -1.8, "RPBE": -1.91}, {"member": "strained by +1.5% in its plane", "note": "The program warned of one of its states in HSE06-D3(BJ).", "r²SCAN+rVV10": -1.6, "HSE06-D3(BJ)": -1.5, "rev-vdW-DF2": -1.66, "RPBE": -1.83}, {"member": "strained by +3.0% in its plane", "note": "The program warned of one of its states in HSE06-D3(BJ).", "r²SCAN+rVV10": -1.38, "HSE06-D3(BJ)": -1.26, "rev-vdW-DF2": -1.46, "RPBE": -1.67}], "agreement": {"margin": 0.03, "all methods but RPBE": {"on_each_member's_sign": {"agree": 3, "disagree": 0}, "on_each_pair's_order": {"agree": 3, "disagree": 0}}, "all methods": {"on_each_member's_sign": {"agree": 3, "disagree": 0}, "on_each_pair's_order": {"agree": 3, "disagree": 0}}, "HSE06-D3(BJ) against r²SCAN+rVV10": {"on_each_member's_sign": {"agree": 3, "disagree": 0}, "on_each_pair's_order": {"agree": 3, "disagree": 0}, "mean_difference": 0.0867, "mean_absolute_difference_as_percent_of_the_mean_size": 5.4, "mean_absolute_difference_in_changes_between_members_as_percent_of_their_mean_size": 19.0}, "rev-vdW-DF2 against r²SCAN+rVV10": {"on_each_member's_sign": {"agree": 3, "disagree": 0}, "on_each_pair's_order": {"agree": 3, "disagree": 0}, "mean_difference": -0.0467, "mean_absolute_difference_as_percent_of_the_mean_size": 2.9, "mean_absolute_difference_in_changes_between_members_as_percent_of_their_mean_size": 19.0}, "RPBE against r²SCAN+rVV10": {"on_each_member's_sign": {"agree": 3, "disagree": 0}, "on_each_pair's_order": {"agree": 3, "disagree": 0}, "mean_difference": -0.21, "mean_absolute_difference_as_percent_of_the_mean_size": 13.2, "mean_absolute_difference_in_changes_between_members_as_percent_of_their_mean_size": 42.9}}}]}